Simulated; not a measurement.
{"formula": "Ca2Cu2In", "space_group": "Cmmm", "property": "plasma frequency and Fermi velocity", "method": {"name": "r²SCAN", "program": "The DFT code and BoltzTraP2 26.3.1", "known_error": "In our tests on 28 metals, its plasma frequencies missed the measured ones by 13% in the median and were mostly too high, most of all in the magnets Fe and FeSn, at 1.7 and 2.6 times the measured."}, "notes": ["BoltzTraP2 interpolated the bands from 5704 irreducible k-points. The sums over the Fermi surface are at 300 K, without spin–orbit coupling. The plasma frequency is Drude's, unscreened. All electrons are taken to have one mean free path λ, which isn't calculated. Correlations that make electrons heavier are left out."], "caution": "The crystal's structure or ground state is in some doubt; see the notes after the results.", "structure": {"cell": {"a": 4.052, "b": 14.249, "c": 3.902}, "sites": [["Ca", "4i", 0, 0.1318, 0], ["Cu", "4j", 0, 0.2989, 0.5], ["In", "2c", 0.5, 0, 0.5]], "relaxed_in": "r²SCAN", "starting_structure": "a calculated one from the Alexandria database"}, "values": {"plasma_frequency_eV": 5.36, "rms_fermi_velocity_1e5_m_per_s": 6.57, "resistivity_times_mean_free_path_1e-16_ohm_m2": 12.8, "lowest_plasma_frequency_eV": 4.69, "highest_plasma_frequency_eV": 5.69, "resistivity_times_mean_free_path_along_best_axis_1e-16_ohm_m2": 11.2, "resistivity_times_mean_free_path_along_worst_axis_1e-16_ohm_m2": 15.6}, "ground_state": {"method": "r²SCAN", "program": "dft", "energy_above_hull_meV_per_atom": 45, "magnetic_order": "none"}, "notes_on_the_results": {"notes": ["The plasma frequency is 5.69 eV along c, 5.63 along a and 4.69 along b, with a root mean square of 5.36. On their own k-mesh, these sums have 0.57 states per eV and atom at the Fermi level.", "The resistivity times λ is 11.2 × 10⁻¹⁶ Ω m² along a, 12.3 along c and 15.6 along b, with a harmonic mean of 12.8.", "The remaining notes are on the crystal's structure and ground state.", "Another structure of this formula, one built by analogy with a form of Ca₂Cu₂Ga, in space group Immm, lies 22 meV per atom below the crystal."]}, "run_times": {"this_property": ["r²SCAN single point with band energies, 6 runs (5 atoms, 400 k-points): from 8 s (bands at 132 k-points) to 26 s (bands at 320 k-points) on 4 vCPUs, summing to 98 s.", "r²SCAN single point with band energies, 5 runs (5 atoms, 400 k-points): from 8 s (bands at 791 k-points) to 25 s (bands at 1,901 k-points) on 16 vCPUs, summing to 75 s.", "BoltzTraP2, band interpolation and Boltzmann transport, 4 runs (5 atoms, 6 bands): from 18 s (132 irreducible k-points) to 38 s (2,070 irreducible k-points) on 4 vCPUs (AMD EPYC), summing to 96 s.", "BoltzTraP2, band interpolation and Boltzmann transport (5 atoms, 6 bands, 5,704 irreducible k-points): 2.1 min on 32 vCPUs (AMD EPYC).", "Together these used 1.7 vCPU-hours."]}}